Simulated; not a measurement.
{"formula": "ScZrCo", "space_group": "Cm", "property": "Bader charges", "method": {"name": "r²SCAN, with Bader's analysis of the density", "program": "our DFT code", "known_error": "In our tests on over 100 crystals, our DFT code's and VASP's mean charges of an element differed by 0.01 e in the median, and by about 0.3 e at most, in perchlorates, where our DFT code's match a calculation with all the electrons."}, "notes": ["Sites are numbered by element in the order of the structure's list, and are given only where an element's atoms differ by 0.05 e or more.", "A Bader charge is not an oxidation state: in a salt it's usually smaller, and in an alloy it also counts how the atoms share the space.", "Our own script averages the atoms' charges, and gives any maximum of the density on a bond between two like atoms of a non-metal or metalloid to those atoms.", "Electrons between the atoms, as in an electride, count as an atom's unless the density has a maximum there.", "The remaining notes are on the crystal's structure and ground state.", "r²SCAN puts the magnetic metals Cr, Fe and Co too low in energy beside many of their compounds, so one that has been made can seem unstable, most of all where that element is among its competing phases.", "r²SCAN can give a metal moments that are too large, or that the real one lacks, and can choose the wrong order."], "structure": {"cell": {"a": 11.411, "b": 3.252, "c": 6.195, "beta": 90.73}, "sites": [["Sc", "2a", 0, 0, 0], ["Sc", "2a", 0.3099, 0, 0.6692], ["Zr", "2a", 0.0468, 0, 0.4954], ["Zr", "2a", 0.728, 0, 0.1824], ["Co", "2a", 0.4024, 0, 0.2826], ["Co", "2a", 0.6438, 0, 0.7781]], "relaxed_in": "r²SCAN", "starting_structure": "a calculated one from the Alexandria database"}, "values": {"mean_charges_e": {"Sc": 1.31, "Zr": 0.75, "Co": -2.06}, "charges_of_unlike_sites_e": {"Zr1": 0.6, "Zr2": 0.9, "Co1": -2.01, "Co2": -2.1}, "mean_basin_volumes_Å3": {"Sc": 13.1, "Zr": 19.7, "Co": 24.7}}, "ground_state": {"method": "r²SCAN", "program": "our DFT code", "energy_above_hull_meV_per_atom": 120, "magnetic_order": "ferrimagnetic"}, "notes_on_the_results": {"notes": ["The remaining notes are on the crystal's structure and ground state.", "Another structure of this formula, one from our own calculations in space group Pnma, lies 65 meV per atom below the crystal."]}, "run_times": {"this_property": ["Our DFT code, r²SCAN single point with Bader charges (6 atoms, 750 k-points, spin-polarised): 87 s on 16 vCPUs (Intel Xeon)."]}}